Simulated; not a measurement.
{"formula": "Rb2NbI6", "space_group": "C2/m", "property": "band gap", "method": {"name": "HSE06, without phonons or spin–orbit coupling", "program": "dft", "known_error": "In our one test on a magnet of a 4d or 5d metal HSE06's gap was about 2 eV wider than the measured one, and in 44 magnetic insulators of 3d metals it missed by 0.7 eV on average."}, "notes": ["Whether the gap is direct is judged in the zone of the magnetic cell, which is 4 times as large as the crystal's primitive cell and folds its bands.", "Spin–orbit coupling, which is left out, may narrow this gap.", "In our tests on 207 iodides, it took 0.2 eV off the gap in the median, and up to 0.5.", "An atomic sphere holds only a third to three quarters of a 4d or 5d ion's spin.", "The remaining notes are on the crystal's structure and ground state.", "r²SCAN+rVV10 can choose the wrong magnetic order, or give one to a crystal that really has none."], "caution": "The crystal's structure or ground state is in some doubt; see the notes after the results.", "structure": {"cell": {"a": 13.298, "b": 8.225, "c": 8.548, "beta": 128.71}, "sites": [["Rb", "4i", 0.2475, 0, 0.7292], ["Nb", "2a", 0, 0, 0], ["I", "4i", 0.2628, 0, 0.3116], ["I", "8j", 0.0343, 0.2414, 0.8013]], "relaxed_in": "r²SCAN+rVV10", "starting_structure": "a calculated one, made by putting other elements into a structure from the Materials Project or the Crystallography Open Database and relaxing it with the learned potential PET-OMat"}, "values": {"band_gap_eV": 1.31, "gap_type": "direct", "least_direct_gap_eV": 1.31, "band_gap_with_spin_orbit_eV": null, "sizes_of_the_largest_moments_within_atomic_spheres_μB": {"Nb": 0.78}}, "ground_state": {"method": "r²SCAN+rVV10", "program": "dft", "energy_above_hull_meV_per_atom": 0, "band_gap_eV": 0.37, "band_gap_with_spin_orbit_eV": 0.36, "magnetic_order": "antiferromagnetic", "kind_of_order_is_decided_in_this_method": false}, "notes_on_the_results": {"notes": ["HSE06 with spin–orbit coupling isn't set up here for magnets. The change that the coupling makes in r²SCAN+rVV10 would leave a gap of 1.30 eV, but what it does to this partly filled shell there needn't hold in HSE06.", "The remaining notes are on the crystal's structure and ground state.", "The crystal's relaxation began in space group Fm-3m with 9 atoms in the primitive cell, and didn't keep that symmetry.", "The magnetic order is undecided, since the lowest states are too close to rank with confidence.", "The gap depends on the order: in r²SCAN+rVV10 and on the same k-points, another state, with a net moment of 1.0 μB per formula unit, has a gap that is 0.18 eV narrower.", "The ground state's band edges weren't searched for again with spin–orbit coupling, so its gap with that may be too wide."]}, "run_times": {"this_property": ["HSE06 single point with band energies (36 atoms, 6 k-points, bands at 3 k-points, spin-polarised): 4.3 min on 32 vCPUs (Intel Xeon)."]}}